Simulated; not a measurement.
{"series": "Knocking atoms off bare Mo(110), then modified (added Br: 4 in the cell, or 4.8 per nm²), along the normal", "what_changes": "the kicked atoms", "about": "These values are gathered from the members' own records, and the series may have further members that aren't given here. A pair of members is compared in the methods that have both. The methods disagree on it if two put it in opposite orders, each by more than any stated margin, and it's otherwise too close to tell if one is within that margin. Signs are counted likewise. A percentage is null where the mean size is within the margin. Agreement between methods doesn't show that they're right.", "quantities": [{"quantity": "the least kick that takes it off, in eV", "methods_and_checks": ["Molecular dynamics in r²SCAN in VASP, on few k-points, with each threshold found to within 3%. Where surfaces are compared, each has one site, chosen for its few bonds to the host, and beside a foreign atom if any is. It needn't be the easiest site. A group's atoms all get the same velocity, and the threshold for a recoil of just one of them could be quite different. A sample was searched again in other functionals. Three thresholds in r²SCAN were checked against electron-beam damage. A threshold's largest part is the energy to free an atom, which was checked by 24 elements' cohesive energies, without zero-point or spin–orbit terms. In r²SCAN those are a mean of 0.36 eV (6%) off, and the differences between elements 0.51 eV (25%), of which 94% have the right sign. The three thresholds meet the marks that were set beforehand, but those differences miss theirs, of 20%, so a comparison between elemental solids is rough."], "members": [{"member": "Br from atom 42, with 3 bonds to Mo", "note": "Its own record lists doubts.", "r²SCAN": 4.23}, {"member": "MoBr from atom 41, with 12 bonds to Mo", "r²SCAN": 9.38}]}, {"quantity": "the frozen removal energy, in eV", "methods_and_checks": ["In VASP, on few k-points. The energy to take the kicked atoms far away with every atom frozen, theirs and the slab's, as single points on the r²SCAN structure. The slab and the free atoms are each neutral, and each the lowest that a few starting spins led to. The other methods start from r²SCAN's electronic states, and only rVV10 has long-range dispersion. Nothing relaxes, so it's more than a desorption energy. It can't be measured."], "members": [{"member": "Br from atom 42, with 3 bonds to Mo", "note": "Its own record lists doubts.", "r²SCAN": 4.09, "r²SCAN+rVV10": 4.32, "PBEsol": 4.35, "RPBE": 3.49}, {"member": "MoBr from atom 41, with 12 bonds to Mo", "r²SCAN": 8.43, "r²SCAN+rVV10": 9.04, "PBEsol": 10.03, "RPBE": 7.61}], "agreement": {"margin": 0.1, "all methods": {"on_each_member's_sign": {"agree": 2, "disagree": 0}, "on_each_pair's_order": {"agree": 1, "disagree": 0}}, "r²SCAN+rVV10 against r²SCAN": {"on_each_member's_sign": {"agree": 2, "disagree": 0}, "on_each_pair's_order": {"agree": 1, "disagree": 0}, "mean_difference": 0.42, "mean_absolute_difference_as_percent_of_the_mean_size": 6.7, "mean_absolute_difference_in_changes_between_members_as_percent_of_their_mean_size": 8.8}, "PBEsol against r²SCAN": {"on_each_member's_sign": {"agree": 2, "disagree": 0}, "on_each_pair's_order": {"agree": 1, "disagree": 0}, "mean_difference": 0.93, "mean_absolute_difference_as_percent_of_the_mean_size": 14.9, "mean_absolute_difference_in_changes_between_members_as_percent_of_their_mean_size": 30.9}, "RPBE against r²SCAN": {"on_each_member's_sign": {"agree": 2, "disagree": 0}, "on_each_pair's_order": {"agree": 1, "disagree": 0}, "mean_difference": -0.71, "mean_absolute_difference_as_percent_of_the_mean_size": 11.3, "mean_absolute_difference_in_changes_between_members_as_percent_of_their_mean_size": 5.1}}}]}